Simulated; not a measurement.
{"formula": "C12H12ClNO2S3", "space_group": "P-1", "property": "electric field gradients and quadrupole couplings", "method": {"name": "r²SCAN+rVV10", "program": "dft", "known_error": "In our tests on 74 crystals, 83 quadrupole couplings of various elements lay typically 10% from the measured ones, and within 25% four times in five, though small ones can be far off."}, "notes": ["The gradients are for atoms at rest. Vzz is the tensor's principal value of largest size. A coupling is the size of eQVzz/h, for the isotope's tabulated quadrupole moment Q (Stone, IAEA, INDC(NDS)-0833, 2021). A site's number counts its element's sites in the structure's order.", "Our tests had no ²H, and no ¹⁴N in a molecule. Where water or a CH₃, NH₃ or NH₄ group turns, a measured coupling is an average, and can be far smaller."], "caution": "Some of these results are doubtful; see the notes after them.", "values": {"sites": {"C1": {"Vzz_1e21_V_per_m2": 2.4, "asymmetry": 0.36}, "C2": {"Vzz_1e21_V_per_m2": 2.27, "asymmetry": 0.87}, "C3": {"Vzz_1e21_V_per_m2": 3.04, "asymmetry": 0.15}, "C4": {"Vzz_1e21_V_per_m2": 2.72, "asymmetry": 0.28}, "C5": {"Vzz_1e21_V_per_m2": 2.22, "asymmetry": 0.11}, "C6": {"Vzz_1e21_V_per_m2": -1.98, "asymmetry": 0.43}, "C7": {"Vzz_1e21_V_per_m2": 2.23, "asymmetry": 0.2}, "C8": {"Vzz_1e21_V_per_m2": 3.07, "asymmetry": 0.12}, "C9": {"Vzz_1e21_V_per_m2": 3.13, "asymmetry": 0.09}, "C10": {"Vzz_1e21_V_per_m2": 3.08, "asymmetry": 0.67}, "C11": {"Vzz_1e21_V_per_m2": -3.7, "asymmetry": 0.59}, "C12": {"Vzz_1e21_V_per_m2": 2.51, "asymmetry": 0.28}, "H1": {"Vzz_1e21_V_per_m2": 2.93, "asymmetry": 0.06, "isotope": "2H", "quadrupole_coupling_size_MHz": 0.202, "highest_NQR_line_MHz": 0.154}, "H2": {"Vzz_1e21_V_per_m2": 2.81, "asymmetry": 0.02, "isotope": "2H", "quadrupole_coupling_size_MHz": 0.194, "highest_NQR_line_MHz": 0.147}, "H3": {"Vzz_1e21_V_per_m2": 2.8, "asymmetry": 0.02, "isotope": "2H", "quadrupole_coupling_size_MHz": 0.193, "highest_NQR_line_MHz": 0.146}, "H4": {"Vzz_1e21_V_per_m2": 2.71, "asymmetry": 0.03, "isotope": "2H", "quadrupole_coupling_size_MHz": 0.187, "highest_NQR_line_MHz": 0.142}, "H5": {"Vzz_1e21_V_per_m2": 2.77, "asymmetry": 0.03, "isotope": "2H", "quadrupole_coupling_size_MHz": 0.191, "highest_NQR_line_MHz": 0.145}, "H6": {"Vzz_1e21_V_per_m2": 2.66, "asymmetry": 0.03, "isotope": "2H", "quadrupole_coupling_size_MHz": 0.184, "highest_NQR_line_MHz": 0.139}, "H7": {"Vzz_1e21_V_per_m2": 2.79, "asymmetry": 0.02, "isotope": "2H", "quadrupole_coupling_size_MHz": 0.193, "highest_NQR_line_MHz": 0.146}, "H8": {"Vzz_1e21_V_per_m2": 2.9, "asymmetry": 0.06, "isotope": "2H", "quadrupole_coupling_size_MHz": 0.201, "highest_NQR_line_MHz": 0.153}, "H9": {"Vzz_1e21_V_per_m2": 2.33, "asymmetry": 0.17, "isotope": "2H", "quadrupole_coupling_size_MHz": 0.161, "highest_NQR_line_MHz": 0.128}, "H10": {"Vzz_1e21_V_per_m2": 2.82, "asymmetry": 0.07, "isotope": "2H", "quadrupole_coupling_size_MHz": 0.195, "highest_NQR_line_MHz": 0.15}, "H11": {"Vzz_1e21_V_per_m2": 2.83, "asymmetry": 0.09, "isotope": "2H", "quadrupole_coupling_size_MHz": 0.195, "highest_NQR_line_MHz": 0.151}, "H12": {"Vzz_1e21_V_per_m2": 2.88, "asymmetry": 0.07, "isotope": "2H", "quadrupole_coupling_size_MHz": 0.199, "highest_NQR_line_MHz": 0.153}, "O1": {"Vzz_1e21_V_per_m2": 16.4, "asymmetry": 0.22, "isotope": "17O", "quadrupole_coupling_size_MHz": 10.1, "highest_NQR_line_MHz": 3.01}, "O2": {"Vzz_1e21_V_per_m2": -14.4, "asymmetry": 0.19, "isotope": "17O", "quadrupole_coupling_size_MHz": 8.92, "highest_NQR_line_MHz": 2.66}, "N": {"Vzz_1e21_V_per_m2": -4.79, "asymmetry": 0.63, "isotope": "14N", "quadrupole_coupling_size_MHz": 2.37, "highest_NQR_line_MHz": 2.15}, "S1": {"Vzz_1e21_V_per_m2": 18.6, "asymmetry": 0.92, "isotope": "33S", "quadrupole_coupling_size_MHz": 31.2, "highest_NQR_line_MHz": 17.7}, "S2": {"Vzz_1e21_V_per_m2": -20.9, "asymmetry": 0.64, "isotope": "33S", "quadrupole_coupling_size_MHz": 35.1, "highest_NQR_line_MHz": 18.7}, "S3": {"Vzz_1e21_V_per_m2": -20.5, "asymmetry": 0.35, "isotope": "33S", "quadrupole_coupling_size_MHz": 34.4, "highest_NQR_line_MHz": 17.6}, "Cl": {"Vzz_1e21_V_per_m2": 34.3, "asymmetry": 0.15, "Vzz_axis": "towards a neighbouring C", "isotope": "35Cl", "quadrupole_coupling_size_MHz": 67.7, "highest_NQR_line_MHz": 34.0}}}, "structure": {"cell": {"a": 4.361, "b": 12.145, "c": 13.338, "alpha": 92.4, "beta": 95.84, "gamma": 95.81}, "sites": [["C", "2i", 0.0224, 0.1491, 0.0888], ["C", "2i", 0.0339, 0.4294, 0.8376], ["C", "2i", 0.0661, 0.9528, 0.8706], ["C", "2i", 0.0797, 0.0156, 0.2189], ["C", "2i", 0.0844, 0.2051, 0.5769], ["C", "2i", 0.0975, 0.7391, 0.0645], ["C", "2i", 0.1, 0.3708, 0.4463], ["C", "2i", 0.1385, 0.8265, 0.006], ["C", "2i", 0.2634, 0.22, 0.1427], ["C", "2i", 0.2876, 0.7374, 0.163], ["C", "2i", 0.3184, 0.0875, 0.2697], ["C", "2i", 0.4111, 0.1895, 0.2325], ["H", "2i", 0.0087, 0.9366, 0.2483], ["H", "2i", 0.1521, 0.6384, 0.5675], ["H", "2i", 0.1679, 0.8072, 0.43], ["H", "2i", 0.1837, 0.1791, 0.6493], ["H", "2i", 0.1772, 0.1623, 0.515], ["H", "2i", 0.1918, 0.4547, 0.4311], ["H", "2i", 0.2003, 0.31, 0.4005], ["H", "2i", 0.2534, 1.0087, 0.91], ["H", "2i", 0.2925, 0.6308, 0.2845], ["H", "2i", 0.3206, 0.8894, 0.0385], ["H", "2i", 0.341, 0.2999, 0.1158], ["H", "2i", 0.3994, 0.7564, 0.7272], ["O", "2i", 0.4459, 0.6376, 0.4089], ["O", "2i", 0.4959, 0.8073, 0.198], ["N", "2i", 0.1937, 0.6434, 0.2118], ["S", "2i", 0.1613, 0.3807, 0.9547], ["S", "2i", 0.1774, 0.548, 0.7984], ["S", "2i", 0.2015, 0.351, 0.5773], ["Cl", "2i", 0.5072, 0.0492, 0.3816]], "relaxed_in": "r²SCAN+rVV10", "starting_structure": "a measured one from the Crystallography Open Database"}, "ground_state": {"method": "r²SCAN+rVV10", "program": "dft", "energy_above_hull_meV_per_atom": 237, "magnetic_order": "none"}, "notes_on_the_results": {"notes": ["By Löwdin's projections, Cl's p orbital along the axis of Vzz holds 1.28 electrons, and the two across it 1.93 each on average. These counts move charge from anions to cations, so they compare only between sites with like neighbours, and to about 0.03 electron. In our tests such counts followed large changes of a gradient, but not always those of about 10%.", "Where the asymmetry is near 1, Vzz's sign and axis say little.", "The remaining notes are on the crystal's structure and ground state.", "In our tests on crystals of molecules, so narrow a gap in r²SCAN+rVV10 was typically 25 to 40% narrower than HSE06's, which may itself be too narrow."]}, "run_times": {"this_property": ["r²SCAN+rVV10 single point with electric field gradients (62 atoms, 64 k-points): 44 s on 16 vCPUs (Intel Xeon).", "r²SCAN+rVV10 single point (62 atoms, 64 k-points): 70 s on 16 vCPUs (Intel Xeon).", "Together these used 30 vCPU-minutes."]}}